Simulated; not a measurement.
{"formula": "Sc4MgAu5", "space_group": "P4/mmm", "property": "Mössbauer parameters", "of": {"nucleus": "197Au"}, "method": {"name": "r²SCAN", "program": "dft", "known_error": "Those of linear gold(I) were 11 to 38% too small, and those of square-planar gold(III) up to 1.9 mm/s off, most of all where the measured one is near zero."}, "notes": ["Spin–orbit coupling is left out, which can move the gradients at and beside Au. In our tests it moved some heavy elements' by next to nothing, and Bi's in Bi₂Se₃ by over half.", "The line was fitted to shifts from −1.47 to +2.45 mm/s, so one outside that range may be further off."], "caution": "Some of these results are doubtful; see the notes after them.", "values": {"sites": {"Au1": {"isomer_shift_mm_per_s": null, "quadrupole_splitting_mm_per_s": -0.07}, "Au2": {"isomer_shift_mm_per_s": null, "quadrupole_splitting_mm_per_s": -0.23, "Vzz_1e21_V_per_m2": -2.17, "asymmetry": 0, "Vzz_axis": "along c"}, "Au3": {"isomer_shift_mm_per_s": null, "quadrupole_splitting_mm_per_s": 0.12, "Vzz_1e21_V_per_m2": 1.1, "asymmetry": 0, "Vzz_axis": "along c"}}}, "structure": {"cell": {"a": 3.363, "c": 16.853}, "sites": [["Sc", "2g", 0, 0, 0.1952], ["Sc", "2g", 0, 0, 0.3989], ["Mg", "1a", 0, 0, 0], ["Au", "1d", 0.5, 0.5, 0.5], ["Au", "2h", 0.5, 0.5, 0.0993], ["Au", "2h", 0.5, 0.5, 0.2985]], "relaxed_in": "r²SCAN", "starting_structure": "a calculated one from the Alexandria database"}, "ground_state": {"method": "r²SCAN", "program": "dft", "energy_above_hull_meV_per_atom": 17, "magnetic_order": "none"}, "notes_on_the_results": {"notes": ["The parameters are for atoms at rest. Velocities are for the γ ray of 77.3 keV. The splitting has the sign of eQVzz, for the ground level's tabulated quadrupole moment Q of +547 mb (Stone, IAEA, INDC(NDS)-0833, 2021). A site's number counts its element's sites in the structure's order.", "At Au1 the isomer shift comes out as +5.71 mm/s.", "At Au1, a coarser mesh of k-points changes the quadrupole splitting by 0.02 mm/s.", "So its gradient, in 10²¹ V/m², isn't given as a value: Vzz = −0.66 along c and η = 0.", "At Au2 the isomer shift comes out as +5.36 mm/s.", "At Au3 the isomer shift comes out as +5.62 mm/s.", "At Au3, a coarser mesh of k-points changes the quadrupole splitting by 0.02 mm/s.", "By Löwdin's projections in the DFT code, Au1's d orbitals hold 9.60 electrons, and dxy + dx²−y² − (dxz + dyz)/2 − dz² is 0.00, with z along the axis of Vzz; Au2's d orbitals hold 9.69 electrons, and dxy + dx²−y² − (dxz + dyz)/2 − dz² is −0.01, with z along the axis of Vzz; Au3's d orbitals hold 9.61 electrons, and dxy + dx²−y² − (dxz + dyz)/2 − dz² is 0.00, with z along the axis of Vzz. These counts move charge from anions to cations, so they compare only between sites with like neighbours, and to about 0.03 electron. A positive imbalance makes Vzz more positive, but uneven p orbitals, which aren't counted, often outweigh it.", "The isomer shift is against a source in Pt, from the density at the nucleus by a straight line that is fitted to the measured shifts of 12 sites. It misses those by nearly a fifth of their range, so the shift isn't given as a value."]}, "run_times": {"this_property": ["r²SCAN single point with electric field gradients (10 atoms, 2,166 k-points): 2.2 min on 4 vCPUs (Intel Xeon).", "r²SCAN single point with electric field gradients on a coarser k-mesh as a check (10 atoms, 968 k-points): 84 s on 4 vCPUs (Intel Xeon).", "r²SCAN single point (10 atoms, 484 k-points): 21 s on 4 vCPUs (AMD EPYC).", "Together these used 16 vCPU-minutes."]}}